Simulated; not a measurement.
{"formula": "AgInSeS", "space_group": "Cc", "property": "point defect", "of": {"defect": "Sn on In's site"}, "method": {"name": "HSE06 supercell at one k-point, with the atoms held where r²SCAN+rVV10 left them after a search in PBEsol, and corrected for its size", "program": "VASP 6.6.1, with our DFT code for the band gap and the permittivities, and pydefect 0.10.1 for the correction", "known_error": "Twenty donors' levels were 0.13 eV from measured ones on average, but the eight deeper than 0.1 eV were 0.3 off and the worst 1.2."}, "notes": ["Charges from +1 to −1 were calculated, in a supercell of 48 atoms whose images lie 11.1 Å apart. There, at one mean-value k-point, away from Γ, VASP relaxed nine defect structures with PBEsol, and then, with r²SCAN+rVV10, the best at each charge that the defect held. A relaxation stops, often at its first step in the second functional, once it is predicted to gain under 4 meV more in the first or 8 meV in the second, and that gain is counted. One that runs out of steps may have up to 50 meV left. The size correction (after Kumagai and Oba) uses a static permittivity of 10.2 to 11.0 by axis.", "Only the nearest neighbours are listed, so longer bonds may be left out.", "The remaining notes are on the crystal's structure and ground state.", "r²SCAN+rVV10 puts Cu's and Ag's filled d levels too high, so such a compound's gap is typically 0.6 to 1.1 eV too narrow, and can close."], "caution": "Some of these results are doubtful; see the notes after them.", "structure": {"cell": {"a": 8.453, "b": 8.481, "c": 7.111, "beta": 126.01}, "sites": [["Ag", "4a", 0, 0.1519, 0], ["In", "4a", 0.0113, 0.3753, 0.504], ["Se", "4a", 0.1328, 0.1187, 0.746], ["S", "4a", 0.1329, 0.3884, 0.2602]], "relaxed_in": "r²SCAN+rVV10", "starting_structure": "a calculated one from the Open Quantum Materials Database"}, "values": {"host_band_gap_eV": 1.22, "stable_charges": [1, 0], "further_charges_may_be_stable": true, "transition_levels": [{"charges": "+1/0", "above_valence_band_eV": null, "below_conduction_band_eV": null}]}, "ground_state": {"method": "r²SCAN+rVV10", "program": "our DFT code", "energy_above_hull_meV_per_atom": 5, "magnetic_order": "none"}, "notes_on_the_results": {"notes": ["VASP then ran HSE06 on three of the defect's structures and on the perfect cell, with the atoms held. Those are the states that were stable in r²SCAN or might become so, and the hybrid hasn't tested any other charge. The valence-band top is the perfect cell's highest level, moved by r²SCAN's step from its k-point to the true top, and the gap of 1.2 eV is HSE06's by our DFT code.", "As the Fermi level rises through the gap, the defect's charge goes from +1 to 0. (+1/0) isn't settled: at a charge of 0, the search for a trapped electron found only one that has at most a quarter of its orbital on any one atom, and whose depth this method can't give. It isn't known whether the defect can turn negative.", "Counting from the valence-band top, the study from r²SCAN+rVV10's energies, in the same gap, has (+1/0) not settled.", "At a charge of +1, it has 2 S at 2.44 Å and 2 Se at 2.55 Å, where In had 2 S at 2.49 Å and 2 Se at 2.59 Å.", "These further numbers aren't settled. By HSE06's own states, at +1, 0 and −1, (+1/0) lies 0.23 eV inside the conduction band."]}, "run_times": {"this_property": ["Our DFT code, r²SCAN single point, 2 runs (8 atoms): 11 s (48 k-points) and 23 s (200 k-points) on 4 vCPUs (AMD EPYC).", "Our DFT code, r²SCAN single point with band energies (8 atoms, 120 k-points, bands at 172 k-points): 20 s on 16 vCPUs (AMD EPYC).", "Our DFT code, r²SCAN single point with band energies, 2 runs (8 atoms): 12 s (100 k-points, bands at 4 k-points) and 19 s (120 k-points, bands at 5 k-points) on 4 vCPUs (AMD EPYC).", "Our DFT code, HSE06 single point with band energies (8 atoms, 75 k-points, bands at 1 k-point): 78 s on 16 vCPUs (AMD EPYC).", "Our DFT code, r²SCAN DFPT Γ-point phonons, permittivity and Born charges with their ground state (8 atoms, 200 k-points, further k-points of its own for the field's response): 2.6 min on 16 vCPUs (AMD EPYC).", "pydefect, finite-size charge corrections, 15 runs: 2 to 3 s each on 4 vCPUs, summing to 36 s.", "Its runs, timed or not, include those on the perfect crystal, and the semilocal search for the defect's structures."]}}